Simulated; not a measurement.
{"formula": "Y6AuP2Se3", "space_group": "C2/m", "property": "Mössbauer parameters", "of": {"nucleus": "197Au"}, "method": {"name": "r²SCAN", "program": "dft", "known_error": "Those of linear gold(I) were 11 to 38% too small, and those of square-planar gold(III) up to 1.9 mm/s off, most of all where the measured one is near zero."}, "notes": ["Spin–orbit coupling is left out, which can move the gradients at and beside Au. In our tests it moved some heavy elements' by next to nothing, and Bi's in Bi₂Se₃ by over half.", "The line was fitted to shifts from −1.47 to +2.45 mm/s, so one outside that range may be further off."], "values": {"sites": {"Au": {"isomer_shift_mm_per_s": null, "quadrupole_splitting_mm_per_s": 1.93, "Vzz_1e21_V_per_m2": 16.7, "asymmetry": 0.73, "Vzz_axis": "along b"}}}, "structure": {"cell": {"a": 17.854, "b": 4.028, "c": 8.251, "beta": 103.69}, "sites": [["Y", "4i", 0.1668, 0, 0.0969], ["Y", "4i", 0.1721, 0, 0.5724], ["Y", "4i", 0.4954, 0, 0.7499], ["Au", "2a", 0, 0, 0], ["P", "4i", 0.3326, 0, 0.6642], ["Se", "2c", 0, 0, 0.5], ["Se", "4i", 0.3322, 0, 0.1687]], "relaxed_in": "r²SCAN", "starting_structure": "a calculated one from the Alexandria database"}, "ground_state": {"method": "r²SCAN", "program": "dft", "energy_above_hull_meV_per_atom": 41, "magnetic_order": "none"}, "notes_on_the_results": {"notes": ["The parameters are for atoms at rest. Velocities are for the γ ray of 77.3 keV. The splitting has the sign of eQVzz, for the ground level's tabulated quadrupole moment Q of +547 mb (Stone, IAEA, INDC(NDS)-0833, 2021).", "At Au the isomer shift comes out as +8.57 mm/s.", "At Au, a coarser mesh of k-points changes the quadrupole splitting by 0.10 mm/s.", "By Löwdin's projections in the DFT code, Au's d orbitals hold 9.55 electrons, and dxy + dx²−y² − (dxz + dyz)/2 − dz² is −0.01, with z along the axis of Vzz. These counts move charge from anions to cations, so they compare only between sites with like neighbours, and to about 0.03 electron. A positive imbalance makes Vzz more positive, but uneven p orbitals, which aren't counted, often outweigh it.", "The isomer shift is against a source in Pt, from the density at the nucleus by a straight line that is fitted to the measured shifts of 12 sites. It misses those by nearly a fifth of their range, so the shift isn't given as a value."]}, "run_times": {"this_property": ["r²SCAN single point with electric field gradients (12 atoms, 756 k-points): 3.8 min on 4 vCPUs (Intel Xeon).", "r²SCAN single point with electric field gradients on a coarser k-mesh as a check (12 atoms, 288 k-points): 75 s on 4 vCPUs (Intel Xeon).", "r²SCAN single point (12 atoms, 288 k-points): 18 s on 16 vCPUs (AMD EPYC).", "Together these used 25 vCPU-minutes."]}}